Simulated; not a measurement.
{"material": "amorphous SiO₂/largely crystalline HfO₂ with an oxide layer of 50% In and 50% Na", "family": "dipole layers between amorphous silica and largely crystalline hafnia", "design": {"dopant": "Na", "codopant": "In", "share": 50}, "added_cations_1e14_per_cm2": {"In": 3.63, "Na": 3.63}, "method": "Learned potentials made this structure. NEP89 quenched the two films, and PET-MAD relaxed them, and then, with every mass set to 25 u, melted the middle of the stack at 5000 K, held it at 3200 K for 4.5 ps, cooled it to 1400 K in 9 ps and then to 100 K, and relaxed it. r²SCAN at 500 eV (PAW, Γ point, dipole correction) then relaxed it for up to 12 steps, towards 0.12 eV/Å. Atoms tagged 0 stayed where the potentials put them, and those tagged 2 moved as one body. The undoped stacks' and crystalline oxides' values were calculated beforehand in the DFT code, with the same PAW files. A threshold shift is the vacuum step of a blank, which is the same stack with a layer of HfO₂, less this stack's.", "check_against_measurements": "This method missed its check: for six elements, differences between mean shifts were 0.32 V off, where 0.25 was allowed and predicting no change gives 0.44. That supports a large change's direction, and not its size. The other quantities are unchecked. No measured shift was compared for In. No measured shift was compared for Na.", "limits": "There is no silicon channel, gate metal or fixed charge, and the layer was put at the interface by hand. The potentials have no explicit long-range electrostatics. PET-MAD's energies favour large dipoles more than r²SCAN's do, so it probably exaggerates differences between layers. The slab's free faces can set its gap. The melt's height is fixed by an assumed volume for each oxide, which the added thickness mostly repeats.", "note": "This is one small glass. Its step scatters from glass to glass by 0.6 to 1.2 V, depending on the layer, so only the mean of many is a prediction. A state's shares are as the DFT code divides it among the atoms, and another division would give other shares.", "zero_of_the_shifts": "The blank only adds HfO₂ to HfO₂, which should shift nothing, yet its vacuum step lies 0.26 ± 0.05 V from that of the stack with no layer, for an unknown cause. So the zero of these shifts is unsure by about that much, and those from the blank were mostly more negative than the measured ones.", "threshold_shift_of_all_cells_V": {"mean": -0.918, "standard_error": 0.085, "cells": 128, "mean_from_the_stack_with_no_layer": -0.653}, "r2SCAN": {"vacuum_step_hafnia_less_silica_eV": -2.26, "slab_gap_eV": 2.33, "highest_filled_state_shares": {"O": 0.94, "Si": 0.05, "Hf": 0.0, "Na": 0.01, "In": 0.0}, "lowest_empty_state_shares": {"O": 0.52, "Si": 0.03, "Hf": 0.06, "Na": 0.04, "In": 0.35}, "threshold_shift_V": 1.253, "largest_force_left_eV_per_angstrom": 0.104, "dopants": {"In": {"effective_coordination_number": 4.15, "oxygen_bond_angstrom": 2.07, "share_of_its_oxygens_on_Si": 0.5, "share_of_its_oxygens_on_Hf": 0.44}, "Na": {"effective_coordination_number": 3.96, "oxygen_bond_angstrom": 2.376, "share_of_its_oxygens_on_Si": 0.78, "share_of_its_oxygens_on_Hf": 0.33}}, "Si_O_Si_bridges": 42, "oxygens_on_one_Si": 12, "O_O_bonds": 0}, "structure_from_the_learned_potentials": {"cell_angstrom": [10.5, 10.5, 29.0], "elements": "O Si O Si O O O O O O Si O Si O O O O Si O Si O O O Si O O Si O O O O Si Si Si O O Si O Si O O O O O O O Si Si Si O Si O Si Si O Si O O O O Si O Si Si O O O O O O Si O O Hf O O Hf Hf Hf Hf O Hf O O Hf O Hf Hf Hf Hf O Hf O O O Hf O O Hf Hf O O O O O O O O O O O Hf Hf O O O O O Hf O Hf Hf O Hf Hf O O O Hf O O O O O O O Hf O O O O O O O Na O Na O O O In O In O In O Na In O Na", "tags": "0111001110100100101001000110011000001110001100011101000001111011111110112112122221121222211112211221122221221212112122212112111222211211111212111111111111111111", "positions_angstrom": [[3.092, 1.121, 7.83], [0.286, 8.683, 11.93], [5.594, 5.823, 9.735], [5.842, 8.966, 11.134], [2.183, 6.984, 6.039], [3.866, 6.94, 8.079], [1.784, 2.222, 9.877], [10.312, 8.016, 10.51], [2.986, 0.852, 11.752], [9.058, 6.115, 8.748], [2.842, 9.88, 11.003], [5.565, 9.463, 7.672], [1.804, 0.98, 8.795], [10.478, 5.51, 10.639], [3.583, 2.873, 6.016], [0.832, 9.074, 6.677], [9.113, 1.254, 10.37], [8.568, 6.41, 7.238], [1.991, 10.12, 9.649], [7.041, 9.083, 8.233], [3.903, 4.361, 8.313], [0.086, 7.758, 13.253], [1.005, 6.893, 8.35], [4.42, 4.039, 6.799], [9.868, 6.897, 6.348], [5.866, 7.492, 11.824], [8.278, 2.243, 14.498], [9.535, 0.22, 5.669], [8.294, 2.97, 8.298], [0.554, 1.972, 12.176], [4.311, 9.318, 10.702], [8.001, 0.454, 6.202], [0.483, 0.132, 6.404], [3.167, 1.306, 6.225], [6.786, 10.088, 5.464], [8.024, 4.979, 6.615], [4.252, 4.019, 12.991], [7.779, 5.859, 11.53], [9.177, 4.968, 11.51], [7.524, 7.674, 7.479], [7.779, 2.079, 6.023], [0.487, 0.898, 7.851], [6.863, 8.983, 9.848], [9.929, 4.757, 12.888], [7.997, 10.326, 7.731], [5.934, 3.531, 7.005], [3.774, 6.914, 6.435], [8.129, 2.48, 9.834], [2.047, 2.182, 11.484], [1.908, 8.92, 11.907], [7.532, 3.424, 6.947], [5.386, 4.898, 12.196], [3.947, 5.738, 9.186], [5.308, 9.598, 6.075], [4.627, 8.132, 5.723], [0.841, 7.464, 6.826], [4.285, 0.281, 5.657], [6.603, 2.1, 10.189], [6.27, 10.035, 12.282], [9.985, 10.085, 12.159], [9.647, 1.142, 11.895], [4.343, 5.45, 5.971], [10.395, 6.681, 9.531], [6.153, 5.98, 11.23], [8.668, 3.625, 10.821], [3.678, 4.993, 14.162], [2.827, 3.44, 12.207], [2.994, 5.858, 10.415], [8.306, 1.613, 12.892], [1.712, 0.873, 5.592], [10.083, 7.894, 14.852], [7.924, 3.235, 17.728], [3.748, 3.012, 21.529], [6.421, 8.35, 17.836], [7.488, 1.212, 15.532], [8.948, 8.258, 23.484], [1.112, 8.145, 17.973], [10.245, 3.007, 23.112], [2.334, 8.26, 22.011], [4.997, 3.008, 23.114], [6.469, 10.008, 21.722], [6.973, 1.268, 17.72], [5.471, 7.825, 16.16], [8.998, 6.507, 21.526], [9.182, 10.027, 19.308], [8.948, 1.26, 23.484], [10.245, 6.507, 23.112], [10.246, 10.007, 23.113], [7.582, 1.258, 22.008], [1.427, 1.378, 18.289], [2.51, 8.132, 19.847], [3.931, 3.164, 19.388], [5.026, 2.634, 13.363], [8.997, 10.007, 21.527], [3.699, 8.261, 23.487], [6.602, 4.655, 18.057], [2.42, 9.904, 18.059], [3.699, 4.764, 23.488], [2.333, 4.761, 22.012], [3.701, 6.47, 19.461], [5.095, 4.992, 19.381], [0.889, 4.758, 23.534], [3.699, 1.261, 23.486], [8.949, 4.759, 23.485], [1.22, 6.51, 21.723], [0.348, 3.24, 18.607], [8.999, 3.008, 21.526], [6.142, 8.257, 23.532], [9.102, 1.249, 17.831], [6.47, 3.007, 21.723], [5.581, 2.648, 18.403], [4.996, 10.007, 23.113], [9.761, 0.402, 16.122], [7.758, 8.36, 19.827], [6.141, 1.258, 23.535], [1.044, 4.535, 15.676], [1.22, 3.008, 21.725], [1.22, 10.01, 21.724], [7.583, 4.758, 22.008], [7.702, 1.188, 19.806], [2.332, 1.259, 22.012], [8.989, 6.683, 19.422], [10.292, 8.304, 19.616], [7.582, 8.258, 22.009], [3.86, 9.84, 19.365], [5.681, 4.961, 16.398], [2.752, 2.981, 17.828], [3.748, 10.009, 21.528], [4.996, 6.507, 23.112], [6.469, 6.507, 21.721], [3.748, 6.511, 21.528], [8.148, 4.732, 19.83], [10.403, 9.67, 17.648], [0.891, 8.258, 23.536], [5.42, 10.38, 18.21], [3.006, 1.279, 19.809], [9.136, 2.781, 19.371], [1.105, 1.093, 16.38], [2.556, 4.78, 19.863], [0.891, 1.257, 23.536], [2.868, 6.457, 17.537], [6.141, 4.757, 23.534], [7.783, 9.77, 17.517], [4.987, 8.028, 19.216], [1.717, 5.645, 12.17], [0.803, 7.836, 15.936], [7.046, 9.463, 14.445], [9.319, 9.336, 14.936], [8.986, 6.712, 15.079], [7.49, 6.56, 17.986], [9.727, 4.78, 14.908], [0.041, 1.025, 19.801], [6.136, 1.567, 12.059], [0.1, 6.27, 18.266], [1.4, 4.73, 17.654], [7.878, 3.778, 14.616], [1.646, 2.576, 14.796], [4.147, 6.168, 15.845], [9.831, 2.051, 14.868], [6.901, 5.777, 14.516]]}, "structure_after_r2SCAN": {"cell_angstrom": [10.5, 10.5, 29.0], "elements": "O Si O Si O O O O O O Si O Si O O O O Si O Si O O O Si O O Si O O O O Si Si Si O O Si O Si O O O O O O O Si Si Si O Si O Si Si O Si O O O O Si O Si Si O O O O O O Si O O Hf O O Hf Hf Hf Hf O Hf O O Hf O Hf Hf Hf Hf O Hf O O O Hf O O Hf Hf O O O O O O O O O O O Hf Hf O O O O O Hf O Hf Hf O Hf Hf O O O Hf O O O O O O O Hf O O O O O O O Na O Na O O O In O In O In O Na In O Na", "tags": "0111001110100100101001000110011000001110001100011101000001111011111110112112122221121222211112211221122221221212112122212112111222211211111212111111111111111111", "positions_angstrom": [[3.092, 1.121, 7.83], [0.358, 8.5, 11.858], [5.619, 5.798, 9.667], [5.84, 8.835, 11.093], [2.183, 6.984, 6.039], [3.866, 6.94, 8.079], [1.773, 2.211, 9.849], [10.317, 7.932, 10.445], [3.04, 0.743, 11.679], [9.058, 6.115, 8.748], [2.871, 9.772, 10.929], [5.565, 9.463, 7.672], [1.804, 0.98, 8.795], [10.496, 5.384, 10.569], [3.583, 2.873, 6.016], [0.832, 9.074, 6.677], [9.212, 1.116, 10.271], [8.568, 6.41, 7.238], [1.985, 10.092, 9.616], [7.041, 9.083, 8.233], [3.903, 4.361, 8.313], [0.213, 7.391, 13.04], [1.005, 6.893, 8.35], [4.42, 4.039, 6.799], [9.868, 6.897, 6.348], [5.915, 7.362, 11.786], [8.367, 1.739, 14.416], [9.535, 0.22, 5.669], [8.294, 2.97, 8.298], [0.611, 1.759, 12.133], [4.321, 9.176, 10.616], [8.001, 0.454, 6.202], [0.483, 0.132, 6.404], [3.167, 1.306, 6.225], [6.786, 10.088, 5.464], [8.024, 4.979, 6.615], [4.297, 3.868, 12.802], [7.84, 5.738, 11.484], [9.213, 4.801, 11.434], [7.524, 7.674, 7.479], [7.779, 2.079, 6.023], [0.487, 0.898, 7.851], [6.887, 8.923, 9.839], [9.978, 4.483, 12.782], [7.997, 10.326, 7.731], [5.934, 3.531, 7.005], [3.774, 6.914, 6.435], [8.167, 2.321, 9.774], [2.076, 2.058, 11.424], [1.96, 8.807, 11.847], [7.532, 3.424, 6.947], [5.499, 4.702, 12.052], [3.947, 5.738, 9.186], [5.308, 9.598, 6.075], [4.627, 8.132, 5.723], [0.841, 7.464, 6.826], [4.285, 0.281, 5.657], [6.658, 1.854, 10.091], [6.226, 9.882, 12.265], [10.04, 9.88, 12.138], [9.71, 0.929, 11.8], [4.343, 5.45, 5.971], [10.41, 6.597, 9.506], [6.217, 5.87, 11.149], [8.632, 3.46, 10.8], [3.705, 4.889, 13.901], [2.864, 3.317, 12.078], [3.036, 5.851, 10.441], [8.363, 1.342, 12.764], [1.712, 0.873, 5.592], [10.172, 7.34, 14.615], [8.096, 2.516, 17.432], [3.965, 2.229, 21.186], [6.713, 7.641, 17.544], [7.53, 0.63, 15.303], [9.166, 7.476, 23.141], [1.333, 7.437, 17.664], [10.462, 2.224, 22.769], [2.551, 7.477, 21.668], [5.214, 2.225, 22.77], [6.686, 9.225, 21.378], [7.168, 0.55, 17.426], [5.788, 7.289, 15.82], [9.215, 5.724, 21.183], [9.404, 9.312, 19.003], [9.165, 0.478, 23.14], [10.462, 5.724, 22.768], [10.464, 9.224, 22.77], [7.8, 0.475, 21.665], [1.632, 0.555, 17.946], [2.726, 7.377, 19.533], [4.125, 2.386, 19.041], [5.04, 2.489, 13.237], [9.214, 9.224, 21.183], [3.917, 7.478, 23.144], [6.756, 3.931, 17.719], [2.743, 9.103, 17.656], [3.916, 3.981, 23.145], [2.55, 3.978, 21.669], [3.928, 5.707, 19.129], [5.302, 4.213, 19.106], [1.107, 3.975, 23.191], [3.916, 0.478, 23.143], [9.166, 3.976, 23.141], [1.437, 5.727, 21.38], [0.57, 2.464, 18.246], [9.216, 2.225, 21.182], [6.359, 7.474, 23.189], [9.301, 0.567, 17.517], [6.688, 2.224, 21.38], [5.757, 1.908, 18.041], [5.214, 9.224, 22.77], [10.001, -0.24, 15.839], [7.97, 7.588, 19.501], [6.358, 0.474, 23.191], [1.258, 3.886, 15.38], [1.437, 2.225, 21.381], [1.437, 9.227, 21.381], [7.801, 3.975, 21.665], [7.923, 0.45, 19.497], [2.549, 0.476, 21.669], [9.202, 5.905, 19.071], [10.483, 7.554, 19.236], [7.8, 7.475, 21.666], [4.1, 9.058, 19.028], [5.697, 4.397, 16.191], [2.967, 2.185, 17.484], [3.965, 9.226, 21.185], [5.213, 5.724, 22.769], [6.686, 5.724, 21.378], [3.966, 5.728, 21.185], [8.356, 3.98, 19.508], [10.769, 9.143, 17.437], [1.108, 7.475, 23.193], [5.692, 9.616, 17.952], [3.206, 0.485, 19.465], [9.36, 2.057, 19.037], [1.363, 0.395, 16.002], [2.752, 4.014, 19.497], [1.108, 0.474, 23.193], [3.024, 5.83, 17.258], [6.358, 3.974, 23.191], [8.076, 9.055, 17.251], [5.204, 7.24, 18.833], [1.736, 5.489, 12.164], [0.918, 7.257, 15.663], [7.05, 8.902, 14.202], [9.364, 8.746, 14.716], [9.116, 6.153, 14.886], [7.709, 5.801, 17.65], [9.899, 4.226, 14.784], [0.243, 0.311, 19.508], [6.17, 1.397, 11.976], [0.311, 5.505, 17.934], [1.65, 3.97, 17.354], [8.014, 3.278, 14.627], [1.85, 1.936, 14.51], [4.338, 5.798, 15.588], [9.923, 1.491, 14.743], [7.056, 5.255, 14.284]]}, "run_times": ["melt and quench of 2 cells with the learned potential PET-MAD, 64 runs (160 atoms): 1,886 to 6,805 s each on 4 vCPUs (AMD EPYC, Intel Xeon).", "r²SCAN relaxation, 128 runs (160 atoms): 115 to 591 s each on 16 vCPUs (AMD EPYC, Intel Xeon).", "HSE06 single point, 4 runs (160 atoms): 429 to 851 s each on 16 vCPUs (AMD EPYC, Intel Xeon)."]}